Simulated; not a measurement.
{"formula": "Rb2Na3ReO6", "space_group": "C2/m", "property": "point defect", "of": {"defect": "Rb vacancy"}, "method": {"name": "r²SCAN supercell at one k-point, searched from several starting structures in PBEsol, corrected for its size, and set against HSE06's band edges", "program": "VASP 6.6.1, with our DFT code for the band edges and the permittivity, and pydefect 0.10.1 for the correction", "known_error": "This sort of defect wasn't checked systematically, but donors' levels deeper than 0.1 eV were 0.4 eV from measured ones on average, and anion vacancies' 0.6 eV, and localised holes were up to 0.8 eV too deep; formation energies were 0.5 eV off for Schottky and Frenkel pairs, nearly all in halides, and a like calculation of neutral oxygen vacancies was 0.8 eV off."}, "notes": ["Charges from +3 to −1 were calculated, in a supercell of 48 atoms whose images lie 9.6 Å apart. There, at one mean-value k-point, away from Γ, VASP relaxed 15 defect structures with PBEsol, and then, with r²SCAN, the best at each charge that the defect held. A relaxation stops, often at its first step in the second functional, once it is predicted to gain under 4 meV more in the first or 8 meV in the second, and that gain is counted. One that runs out of steps may have up to 50 meV left. The size correction (after Kumagai and Oba) uses a static permittivity of 10.0 to 17.6 by axis.", "The remaining notes are on the crystal's structure and ground state.", "The gap in r²SCAN is typically 20 to 30% too narrow, by our tests."], "caution": "Some of these results are doubtful; see the notes after them.", "structure": {"cell": {"a": 5.78, "b": 10.392, "c": 6.466, "beta": 115.15}, "sites": [["Rb", "4g", 0, 0.3251, 0], ["Na", "2a", 0, 0, 0], ["Na", "4h", 0, 0.1659, 0.5], ["Re", "2d", 0, 0.5, 0.5], ["O", "4i", 0.3033, 0, 0.6673], ["O", "8j", 0.2179, 0.371, 0.6952]], "relaxed_in": "r²SCAN", "starting_structure": "a calculated one from the Open Quantum Materials Database"}, "values": {"host_band_gap_eV": 3.54, "stable_charges": [3, 2, 1, 0, -1], "transition_levels": [{"charges": "+3/+2", "above_valence_band_eV": 0.39, "below_conduction_band_eV": 3.15}, {"charges": "+2/+1", "above_valence_band_eV": 0.79, "below_conduction_band_eV": 2.75}, {"charges": "+1/0", "above_valence_band_eV": null, "below_conduction_band_eV": null}, {"charges": "0/-1", "above_valence_band_eV": 1.52, "below_conduction_band_eV": 2.02, "kind": "hole localised at the defect"}], "formation_energy_with_fermi_level_at_valence_band_top_eV": {"+3": -0.8, "+2": -0.41, "+1": 0.38, "0": 1.17, "-1": 2.7}, "formation_energy_with_fermi_level_in_mid_gap_eV": 0.93, "growth_for_these_energies": {"favours_the_defect": "most", "chemical_potentials_from_elements_at_0_K_eV": {"Rb": -1.26}, "in_equilibrium_with": ["the phases into which the crystal would decompose, in its place", "O₂ gas at 1000 K and 1 bar", "solid Rb₅ReO₆ (structure by analogy)", "solid Rb₃ReO₅ (structure by analogy)"]}, "opposite_growth": {"chemical_potentials_from_elements_at_0_K_eV": {"Rb": -0.04}, "in_equilibrium_with": ["the phases into which the crystal would decompose, in its place", "solid Na₅ReO₆ from the Materials Project", "solid Rb₅ReO₆ (structure by analogy)", "solid Na₂O from the Materials Project", "solid Rb₃ReO₄ (structure by analogy)"], "adds_to_formation_energy_eV": 1.21}, "unpaired_electrons": {"+3": 0, "+2": 1, "+1": 0, "0": 1, "-1": 0}, "capture_of_a_carrier": {"charge_before": 0, "captures": "electron", "zero_phonon_line_eV": 2.02, "relaxation_energy_eV": 1.44, "mean_phonon_energy_meV": 48, "huang_rhys_factor": 30.3, "classical_barrier_to_nonradiative_capture_eV": 0.06, "emission_peak_if_radiative_eV": null, "emission_width_at_300_K_eV": null}}, "ground_state": {"method": "r²SCAN", "program": "our DFT code", "energy_above_hull_meV_per_atom": 43, "magnetic_order": "none"}, "notes_on_the_results": {"notes": ["Aligned by the mean electrostatic potential, HSE06's valence-band top lies 0.73 eV below r²SCAN's, and its conduction-band bottom 0.31 eV above r²SCAN's, whose gap is 2.50 eV with the supercell's settings. These values leave out spin–orbit coupling, which narrows the ground state's gap by 0.05 eV. Unless it is said below, a deep level stays put while those edges move, so its depth changes by that edge's shift.", "The level (+1/0) isn't settled, since if the localised hole comes out too deep, it comes out too near the valence band. The crossing (+1/−1) doesn't depend on that, and lies 1.16 eV above the valence-band top. At the level (0/−1) the hole is localised on a single O (one with 3 Na, 1 Rb and 1 Re neighbours). Its energy is taken from the orbital that it empties, in the distorted cell with that orbital filled, since r²SCAN would spread it out, and moves with the valence-band top from r²SCAN to HSE06.", "At a charge of −1, its 6 nearest O (at first 2.67 to 2.82 Å away) move about 0.05 Å outwards. At a charge of +1, its 6 nearest O (at first 2.67 to 2.82 Å away) move by up to 0.1 Å outwards and 0.6 Å inwards, and two O have formed a bond of 1.51 Å. At a charge of +2, with one unpaired electron and 73% of the atoms' spin on one O, its 6 nearest O (at first 2.67 to 2.82 Å away) move by up to 0.3 Å outwards and 0.7 Å inwards, and two O have formed a bond of 1.50 Å. At a charge of +3, its 6 nearest O (at first 2.67 to 2.82 Å away) move by up to 0.1 Å outwards and 0.6 Å inwards, and 4 atoms have between them formed 2 O–O bonds of 1.50 Å. At a charge of 0 the defect has the localised hole. 72% of its orbital is on one O, with 17% on another O nearby. The first O's bond to Re, of 1.88 Å, lengthens by 0.19 Å, its 3 bonds to Na, of 2.37 to 2.51 Å, lengthen by between 0.03 and 0.08 Å, and its bond to Rb, of 2.71 Å, lengthens by 0.03 Å.", "These energies put the crystal 43 meV per atom above its competing phases of other formulas, so it is taken as level with them, which narrows the chemical potentials' range or fixes them.", "At a charge of 0 the defect can capture an electron from the conduction-band bottom, which frees 2.02 eV. The atoms then move, by 3.9 amu^½ Å in mass-weighted distance, and give 1.44 eV to phonons, so the emission peaks at 0.57 eV. Of that relaxation, 0.47 eV is the correction for the cell's size, mostly for the ions' polarisation beyond it. The motion and its forces are only those within the cell. By the forces that set off that motion, the phonons' mean energy is 48 meV, and so the Huang–Rhys factor is 30. That makes the band 0.62 eV wide at half its height in the cold, and 0.72 eV at 300 K. The two states' parabolas cross 0.06 eV up, which is the classical barrier to capture without light. Any error in HSE06's gap passes into these energies. Stiff modes rule the phonons' mean energy, so the Huang–Rhys factor is a lower bound. By these energies so much of what the capture frees goes to phonons that it would hardly give light, so its peak and width are only for information. The electron is taken from its band's edge, though by this method it first traps itself in this crystal, by 0.60 eV, which would lower the zero-phonon line by as much. In our tests in GaN, this method's emission peaks were 0.15 to 0.9 eV too low.", "By this method a hole also traps itself in the perfect crystal, by 1.04 eV, so no more than the rest of its depth binds it to the defect.", "These numbers aren't settled, and are only for information. Counted from the valence-band top, the runs put the level (+1/0) at 0.79 eV.", "O₂ is taken as no richer than at 1000 K and 1 bar, and all else is at 0 K. With the Fermi level less than 0.27 eV above the valence-band top, or less than 0.84 eV below the conduction-band bottom, its energy is below zero, so it would form until it had pushed the Fermi level back.", "The level (+3/+2) lies inside r²SCAN's own valence band, and would leave the gap if it moved with that edge to HSE06's. By this method, the last hole at a charge of +3 and +2 is bound hardly more deeply, if at all, than one that traps itself in the perfect crystal, which gains 1.04 eV with its self-interaction avoided. So it may belong or pass to the host, and those charges may not be stable. The charge +1 is stable by only 0.01 eV, which is within this method's error, so it may not be stable at all. HSE06 often makes so wide a gap too narrow, by a few tenths of an eV or, in the widest, by over 2 eV, so levels may lie further from one edge or both than is given, and one just inside the true gap may be missed. The edges' error also passes into the formation energies of charged states, and of those with a shallow or localised carrier."]}, "run_times": {"this_property": ["Our DFT code, r²SCAN single point (12 atoms, 4×4×4 k-mesh): 11 s on 4 vCPUs (Intel Xeon).", "Our DFT code, HSE06 single point (12 atoms, 4×4×4 k-mesh): 22 s on 16 vCPUs (AMD EPYC).", "Our DFT code, r²SCAN single point with band energies (12 atoms, 5×5×5 k-mesh, bands at 4 k-points): 13 s on 4 vCPUs (Intel Xeon).", "Our DFT code, r²SCAN DFPT Γ-point phonons, permittivity and Born charges with their ground state (12 atoms, 100 k-points, further k-points of its own for the field's response): 41 s on 16 vCPUs (Intel Xeon).", "pydefect, finite-size charge corrections, 23 runs: 2 to 3 s each on 4 vCPUs, summing to 51 s.", "Its runs, timed or not, include those on the perfect crystal, and any on an element, but not those behind its hull of competing phases."]}}